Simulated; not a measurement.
{"material": "amorphous Ta₇₄Si₂₆ oxide", "family": "optical oxide films and glasses", "design": {"base": "Ta", "second": "Si", "second_percent": 26, "third": null, "third_percent": 0, "fourth": null, "fourth_percent": 0}, "nominal_atomic_percent": {"O": 70.33, "Si": 7.72, "Ta": 21.96}, "method": "The learned potential PET-MAD-S 1.6 cooled 6 melts of about 100 atoms (starting temperature 4300 to 4500 K) at 95 to 99 K/ps, with its pressure corrected to DFT's, to 45% of their starting temperature, and then to 300 K in a few ps. r²SCAN+rVV10 then relaxed each glass's atoms and volume at 0 K. Springs kept the hot anions from pairing. So fast a quench leaves more disorder than a real glass has, and the composition may really crystallise or unmix. VASP then calculated the cells in r²SCAN+rVV10 at one k-point, without spin. A cell counts as relaxed if no force is over 0.15 eV/Å. A learned potential proposes how the ions follow a strain or a field, and directions in which it slides are pinned. That can leave one cell's modulus a fifth too high. The moduli are Voigt's averages, an upper bound. Neighbours are counted within 1.32 times the cation's usual distance to its three nearest anions, and their means are over the cations. The mean bond length averages each kind of bond's median. The formation energy is from the elements' crystals and molecules, whose runs had their own cutoff and k-meshes, with no correction. The electrons' responses are plain r²SCAN's. The spectrum is of independent electrons on a finer mesh, with the empty bands raised by HSE06's shift. Tauc's line is fitted where α is 30,000 to 200,000 per cm, and no gap is given where it ends well below the cells' lowest transitions. The index is at 633 nm, from ε∞ in a finite field, with that spectrum's dispersion.", "check_against_measurements": {"summary": "Against measurements on dense films and bulk glasses of oxides and oxynitrides, this method's mean error, and its root-mean-square error in a change, were: density 1% low and 5% (45 cases); Young's modulus 18% low and 21% (29 cases); index 1% high and 3% (34 cases); dielectric constant κ 3% low and 37% (76 cases); Tauc gap 13% low and 23% (31 cases, and 1 with no value). Over amorphous materials of all sorts, they were 1% high and 2% for 50 bond lengths, and 1% high and 13% for 53 coordination numbers. No formation energy or thermal conductivity was compared.", "properties": {"density": {"bar": "met", "least_change_taken_as_resolved": "12%"}, "Young's modulus": {"bar": "missed, with an error in a change of 21% (23% among films), against a bar of 11% and 64% for predicting no change", "least_change_taken_as_resolved": "26%"}, "refractive index": {"bar": "missed, with an error in a change of 4.1% among films, against a bar of 3.5% and 19% for predicting no change", "least_change_taken_as_resolved": "7%"}, "dielectric constant κ": {"bar": "missed, with an error in a change of 37% (45% among films), against a bar of 15% and 90% for predicting no change", "least_change_taken_as_resolved": "57%"}, "Tauc gap": {"bar": "missed, with an error in a change of 23%, against a bar of 9% and 39% for predicting no change", "least_change_taken_as_resolved": "26%"}, "mean bond length": {"bar": "missed, with an error in a change of 2.7% among films, against a bar of 2% and 22% for predicting no change", "least_change_taken_as_resolved": "4%"}, "mean coordination number": {"bar": "missed, with an error in a change of 13% (15% among films), against a bar of 10% and 69% for predicting no change", "least_change_taken_as_resolved": "17%"}}}, "density_g_per_cm3": {"mean": 5.867, "standard_error": 0.079, "cells": 6}, "youngs_modulus_gpa": {"mean": 73.075, "standard_error": 5.378, "cells": 6}, "refractive_index": {"mean": 1.903, "standard_error": 0.017, "cells": 4}, "static_dielectric_constant": {"mean": 11.828, "standard_error": 0.243, "cells": 4}, "tauc_gap_ev": {"mean": 4.897, "standard_error": 0.036, "cells": 4}, "mean_coordination": {"mean": 5.011, "standard_error": 0.035, "cells": 6}, "mean_bond_length_angstrom": {"mean": 1.872, "standard_error": 0.002, "cells": 6}, "formation_energy_ev_per_atom": {"mean": -2.982, "standard_error": 0.005, "cells": 6}, "reuss_lower_bound_on_youngs_modulus_gpa": 65.038, "neighbours": {"O": {"Si": {"number": 0.443, "median_distance_angstrom": 1.623}, "Ta": {"number": 1.672, "median_distance_angstrom": 1.938}}, "Si": {"O": {"number": 4.0, "median_distance_angstrom": 1.623}}, "Ta": {"O": {"number": 5.371, "median_distance_angstrom": 1.938}}}, "spectrum": {"note": "Near and below the gap it includes the defect states that so fast a quench leaves.", "photon_energy_ev": [3.9, 4.4, 4.9, 5.4, 5.9, 6.4, 6.9, 7.4, 7.9], "epsilon_2": [0.0, 0.0, 0.021, 0.623, 2.236, 3.9, 4.368, 4.15, 3.688]}, "notes_on_the_results": {"remarks": ["HSE06's highest filled and lowest empty levels at Γ, which may be a defect's, lie 4.76, 4.92, 4.84, 5.00 eV apart in the cells. It puts the six levels on each side of the gap 1.08 eV further apart, on average, than r²SCAN does.", "Tauc's line is fitted to the cells' mean r²SCAN spectrum of independent electrons, raised by that much, where α is 30,000 to 200,000 cm⁻¹. α first reaches 10,000 cm⁻¹ at 5.05 eV and 100,000 cm⁻¹ at 5.55 eV.", "The cells' own indices are 1.911, 1.862, 1.892, 1.944, and those cells' mean density is 5.919 g/cm³."]}, "run_times": ["melt and quench on the learned potential PET-MAD-S 1.6 (with VASP's single points, to correct its pressure), 6 runs (98 to 101 atoms): 5,608 to 10,074 s each on 4 vCPUs (AMD EPYC).", "r²SCAN+rVV10 relaxation in VASP, 6 runs (98 to 101 atoms): 657 to 2,163 s each on 16 vCPUs (AMD EPYC).", "r²SCAN response to a field in VASP, 4 runs (98 to 101 atoms): 2,990 to 4,111 s each on 16 vCPUs (AMD EPYC).", "r²SCAN+rVV10 force constants in VASP, 4 runs (98 to 101 atoms): 692 to 1,414 s each on 16 vCPUs (AMD EPYC).", "r²SCAN+rVV10 elastic constants in VASP, 6 runs (98 to 101 atoms): 1,096 to 1,799 s each on 16 vCPUs (AMD EPYC).", "HSE06 levels in VASP, 4 runs (98 to 101 atoms): 207 to 338 s each on 16 vCPUs (AMD EPYC, Intel Xeon).", "r²SCAN optical spectrum in VASP, 4 runs (98 to 101 atoms): 714 to 1,003 s each on 16 vCPUs (AMD EPYC).", "r²SCAN response to a field in VASP (again, by damped steps, as the Born charges had missed their sum rule), 2 runs (98 to 101 atoms): 3,726 to 3,909 s each on 16 vCPUs (AMD EPYC)."]}